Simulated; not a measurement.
{"formula": "FrBiO3", "space_group": "R-3", "property": "electric field gradients and quadrupole couplings", "method": {"name": "r²SCAN", "program": "dft", "known_error": "In our tests on 74 crystals, 83 quadrupole couplings of various elements lay typically 10% from the measured ones, and within 25% four times in five, though small ones can be far off."}, "notes": ["The gradients are for atoms at rest. Vzz is the tensor's principal value of largest size. A coupling is the size of eQVzz/h, for the isotope's tabulated quadrupole moment Q (Stone, IAEA, INDC(NDS)-0833, 2021, and for Bi arXiv:2503.19488). The gradients are calculated with harder PAW data than usual, which can change the gradients at elements other than Bi by about a tenth.", "Spin–orbit coupling is left out, which can move the gradients at and beside Bi. In our tests it moved some heavy elements' by next to nothing, and Bi's in Bi₂Se₃ by over half.", "The remaining notes are on the crystal's structure and ground state.", "Nearly all the compounds of Fr from which the hull is built are copies of like elements' compounds, so a missing competing phase is likelier than usual.", "The gap in r²SCAN is typically 20 to 30% too narrow, by our tests."], "caution": "Some of these results are doubtful; see the notes after them.", "values": {"sites": {"Fr": {"Vzz_1e21_V_per_m2": -3.5, "asymmetry": 0.0}, "Bi": {"Vzz_1e21_V_per_m2": 2.83, "asymmetry": 0.0, "Vzz_axis": "along c", "isotope": "209Bi", "quadrupole_coupling_size_MHz": 28.9, "highest_NQR_line_MHz": 4.81}, "O": {"Vzz_1e21_V_per_m2": 9.92, "asymmetry": 0.97, "isotope": "17O", "quadrupole_coupling_size_MHz": 6.14, "highest_NQR_line_MHz": 1.63}}}, "structure": {"cell": {"a": 5.797, "c": 22.419}, "sites": [["Fr", "6c", 0, 0, 0.1263], ["Bi", "6c", 0, 0, 0.3341], ["O", "18f", 0.002, 0.4183, 0.9448]], "relaxed_in": "r²SCAN", "starting_structure": "a guess, made by putting other elements into another crystal's structure, with its cell estimated from like compounds, by learned potentials and a fit to DFT's volumes"}, "ground_state": {"method": "r²SCAN", "program": "dft", "energy_above_hull_meV_per_atom": 0, "magnetic_order": "none"}, "notes_on_the_results": {"notes": ["By Löwdin's projections, Bi's p orbital along the axis of Vzz holds 0.56 electrons, and the two across it 0.57 each on average. These counts move charge from anions to cations, so they compare only between sites with like neighbours, and to about 0.03 electron. In our tests an imbalance of under 0.2 electron followed the gradient poorly.", "Where the asymmetry is near 1, Vzz's sign and axis say little."]}, "run_times": {"this_property": ["r²SCAN single point with electric field gradients (10 atoms, 196 k-points, 800 eV cutoff): 55 s on 4 vCPUs (Intel Xeon).", "r²SCAN single point (10 atoms, 196 k-points): 23 s on 4 vCPUs (Intel Xeon).", "Together these used 5.2 vCPU-minutes."]}}